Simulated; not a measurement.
{"formula": "BeSnAsP", "space_group": "I2_12_12_1", "property": "point defect", "of": {"defect": "C on P's site"}, "method": {"name": "r²SCAN supercell at one k-point, searched from several starting structures in PBEsol, corrected for its size, and set against HSE06's band edges", "program": "VASP 6.6.1, with our DFT code for the band edges and the permittivity, and pydefect 0.10.1 for the correction", "known_error": "Twenty-four acceptors' levels were 0.26 eV from measured ones on average, and mostly too deep; formation energies were 0.5 eV off for Schottky and Frenkel pairs, nearly all in halides, and a like calculation of neutral oxygen vacancies was 0.8 eV off."}, "notes": ["Charges from +1 to −1 were calculated, in a supercell of 48 atoms whose images lie 10.3 Å apart. There, at one mean-value k-point, away from Γ, VASP relaxed ten defect structures with PBEsol, and then, with r²SCAN, the best at each charge that the defect held. A relaxation stops, often at its first step in the second functional, once it is predicted to gain under 4 meV more in the first or 8 meV in the second, and that gain is counted. One that runs out of steps may have up to 50 meV left. The size correction (after Kumagai and Oba) uses a static permittivity of 12.4 to 12.6 by axis.", "Only the nearest neighbours are listed, so longer bonds may be left out."], "caution": "Some of these results are doubtful; see the notes after them.", "values": {"host_band_gap_eV": 1.38, "stable_charges": [0, -1], "transition_levels": [{"charges": "0/-1", "above_valence_band_eV": 0.03, "below_conduction_band_eV": 1.35, "kind": "shallow acceptor"}], "formation_energy_with_fermi_level_at_valence_band_top_eV": {"0": 2.84, "-1": 2.87}, "formation_energy_with_fermi_level_in_mid_gap_eV": 2.18, "growth_for_these_energies": {"favours_the_defect": "most", "chemical_potentials_from_elements_at_0_K_eV": {"C": 0.0, "P": -0.38}, "in_equilibrium_with": ["the phases into which the crystal would decompose, in its place", "elemental C", "solid BeP₂ from the Materials Project", "solid Be₂C from the Materials Project"]}}, "structure": {"cell": {"a": 5.509, "b": 5.508, "c": 11.087}, "sites": [["Be", "4c", 0, 0.25, 0.1321], ["Sn", "4c", 0, 0.25, 0.6268], ["As", "4b", 0.25, 0.443, 0], ["P", "4a", 0.2026, 0, 0.25]], "relaxed_in": "r²SCAN", "starting_structure": "a calculated one from the Open Quantum Materials Database"}, "ground_state": {"method": "r²SCAN", "program": "our DFT code", "energy_above_hull_meV_per_atom": 8, "magnetic_order": "none"}, "notes_on_the_results": {"notes": ["Aligned by the mean electrostatic potential, HSE06's valence-band top lies 0.23 eV below r²SCAN's, and its conduction-band bottom 0.15 eV above r²SCAN's, whose gap is 0.99 eV with the supercell's settings. These values leave out spin–orbit coupling, which narrows the ground state's gap by 0.04 eV. Unless it is said below, a deep level stays put while those edges move, so its depth changes by that edge's shift.", "The level (0/−1) is shallow: no deeper state of its hole was found by a search that began in PBEsol, and a hydrogen-like model with a calculated band mass of 0.3 free-electron masses binds it by roughly 0.026 eV.", "At a charge of −1, it has 2 Be at 1.83 Å and 2 Sn at 2.20 Å, where P had 2 Be at 2.20 Å and 2 Sn at 2.54 Å.", "These energies put the crystal 8 meV per atom above its competing phases of other formulas, which is within the functional's error, so it is taken as level with them, which narrows the chemical potentials' range or fixes them.", "These numbers aren't settled, and are only for information. With the Fermi level at the valence-band top, the formation energy came out at 4.92 eV at a charge of +1.", "The remaining notes are on the crystal's structure and ground state.", "At its size, the gap in r²SCAN is typically 20 to 40% too narrow, by our tests, and can be under half the real one."]}, "run_times": {"this_property": ["Our DFT code, r²SCAN single point (8 atoms, 48 k-points): 8 s on 4 vCPUs (AMD EPYC).", "Our DFT code, HSE06 single point with band energies (8 atoms, 5×5×5 k-mesh, bands at 4 k-points): 99 s on 16 vCPUs (AMD EPYC).", "Our DFT code, r²SCAN single point with band energies (8 atoms, 128 k-points, bands at 4 k-points): 10 s on 4 vCPUs (AMD EPYC).", "Our DFT code, r²SCAN DFPT Γ-point phonons, permittivity and Born charges with their ground state (8 atoms, 128 k-points, 432-point k-mesh for the density and further k-points of its own for the field's response): 3.2 min on 16 vCPUs (AMD EPYC).", "pydefect, finite-size charge corrections, 9 runs: 2 to 3 s each on 4 vCPUs (AMD EPYC), summing to 20 s.", "Its runs, timed or not, include those on the perfect crystal, and any on an element, but not those behind its hull of competing phases."]}}